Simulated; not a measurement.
{"formula": "PuP2IO8", "space_group": "C2/m", "property": "relaxed structure and formation energy", "method": {"name": "r²SCAN", "program": "dft", "known_error": "On compounds of Pa to Cm in our tests, with or without rVV10, it missed over 50 measured formation enthalpies by 0.07 to 0.08 eV per atom and 147 volumes by 2.2% on average."}, "notes": ["The values with spin–orbit coupling rest on a further run, with no atom moved and the spins started along c. All the others leave it out. With Pa to Cm we haven't tested the coupling's effect on the formation energy against measurement, and it can differ much between functionals and between programs.", "The hull is built from a list of measured and predicted phases of these elements, in the same method. Most of those were relaxed by a learned potential and then loosely by DFT, which in a few left the potential's cell as it was.", "In our tests the cohesive energies of Th to Cm missed by up to 1 eV per atom.", "The density takes Pu's mass number as 244.", "A label such as O1 counts that element's sites, in the structure's order.", "Our list of phases has no other structure of this formula, so none was compared.", "A partly filled 5f shell has several states in r²SCAN, and a calculation can end in one that is up to 0.1 eV per atom above the lowest, with another gap and another ranking of the magnetic orders.", "The moments on plutonium are the spins alone, without the orbital moment, which opposes the spin and is usually as large or larger. The real moments on plutonium, and their order, may be quite different, or they may vanish.", "Plutonium has no stable isotope, so this crystal is radioactive.", "Its gap is called direct or indirect in the zone of the magnetic cell, which is twice as large as the crystal's primitive cell and folds its bands. r²SCAN puts the filled 5f levels of plutonium too high and the empty ones too low, so the real gap may be much wider than r²SCAN's, as it was by 1.5 to 2 eV in our tests of three dioxides.", "Its two gaps alone don't show whether spin–orbit coupling has inverted the bands.", "With spin–orbit coupling a gap in r²SCAN is usually too narrow, unless the bands are inverted, so it needn't be nearer the real one than the gap without.", "r²SCAN can choose the wrong magnetic order, or give one to a crystal that really has none."], "structure": {"cell": {"a": 9.515, "b": 5.787, "c": 8.702, "beta": 106.28}, "sites": [["Pu", "2a", 0, 0, 0], ["P", "4i", 0.3003, 0, 0.8004], ["I", "2c", 0, 0, 0.5], ["O", "4i", 0.1855, 0, 0.8926], ["O", "4i", 0.2236, 0, 0.6143], ["O", "8j", 0.1064, 0.2818, 0.166]], "relaxed_in": "r²SCAN", "before_relaxation": {"source": "a calculated one from the Alexandria database", "space_group": "C2/m", "cell": {"a": 9.677, "b": 5.635, "c": 9.286, "beta": 106.76}, "sites": [["Pu", "2a", 0, 0, 0], ["P", "4i", 0.2863, 0, 0.8055], ["I", "2c", 0, 0, 0.5], ["O", "4i", 0.1664, 0, 0.8854], ["O", "4i", 0.2229, 0, 0.6321], ["O", "8j", 0.1181, 0.2762, 0.1489]]}}, "values": {"formation_energy_eV_per_atom": -2.242, "energy_above_hull_meV_per_atom": 65, "cohesive_energy_eV_per_atom": 5.07, "band_gap_eV": 0.35, "gap_is_direct": false, "least_direct_gap_eV": 0.36, "density_g_per_cm3": 4.05, "volume_Å3_per_atom": 19.17, "magnetic_order": "antiferromagnetic", "kind_of_order_is_decided_in_this_method": true, "net_moment_μB_per_formula_unit": 0.0, "formation_energy_with_spin_orbit_eV_per_atom": -2.258, "band_gap_with_spin_orbit_eV": 0.08, "dimensions_of_bonding": 3, "is_polar": false, "nearest_neighbours_Å": {"P–O": 1.52, "I–O": 2.08, "Pu–O": 2.22}, "neighbours": {"Pu": "6 O (2 at 2.22 and 4 at 2.23 Å) [PuO₆ octahedron, angles 86 to 94°]", "P": "4 O (2 at 1.52, 1 at 1.53 and 1 at 1.58 Å)", "I": "2 O at 2.08 Å (180° apart)", "O1": "1 P at 1.53 Å and 1 Pu at 2.22 Å", "O2": "1 P at 1.58 Å and 1 I at 2.08 Å (P–O–I 127°)", "O3": "1 P at 1.52 Å and 1 Pu at 2.23 Å"}, "lowest_mixture_of_other_formulas": [{"formula": "PuP2O7", "space_group": "P2_12_12_1", "share_of_atoms": 0.833, "formation_energy_eV_per_atom": -2.738, "structure_is_by_analogy": true}, {"formula": "I2O5", "space_group": "P2_1/c", "share_of_atoms": 0.117, "formation_energy_eV_per_atom": -0.221, "structure_is_from": "the Materials Project"}, {"formula": "I2", "share_of_atoms": 0.05}], "energy_above_that_mixture_meV_per_atom": 65}, "notes_on_the_results": {"notes": ["DFT reaches this structure both by itself and after a learned potential has taken the relaxation's first steps. No distortion of lower symmetry was looked for, except any that an order of spins or orbitals brings, so the crystal may be unstable against one.", "Through its 6 O, Pu shares corners with 6 P. Through its 4 O, P shares corners with 3 Pu. That count leaves out I.", "The formation energy is relative to distorted δ-Pu (not its usual form, antiferromagnetic in r²SCAN, unlike the real metal), black P (measured enthalpies usually start from red P or else from white P, which lies higher), solid I₂ and O₂ molecules."]}, "run_times": {"relaxation_and_ground_state": ["The learned potential PET-OMat, first guess at the structure, which DFT may not use (12 atoms): 7 s on 4 vCPUs (AMD EPYC).", "r²SCAN single point, 2 runs (12 atoms, spin-polarised): 2.3 min (32 k-points) and 3.5 min (42 k-points) on 4 vCPUs (Intel Xeon).", "r²SCAN single point, 16 runs (spin-polarised): from 15 s (12 atoms, 120 k-points, light settings) to 16 min (48 atoms, 120 k-points) on 16 vCPUs, summing to 42 min.", "r²SCAN relaxation, 7 runs (spin-polarised): from 31 s (12 atoms, 75 k-points, 2 steps) to 10 min (48 atoms, 50 k-points, 5 steps) on 16 vCPUs, summing to 26 min.", "r²SCAN single point with band energies, 3 runs (24 atoms, spin-polarised): from 1.8 min (30 k-points, bands at 15 k-points) to 10 min (240 k-points, bands at 180 k-points) on 16 vCPUs (Intel Xeon), summing to 22 min.", "r²SCAN+SOC single point with band energies, 2 runs (24 atoms, 30 k-points): 21 min (bands at 15 k-points) and 71 min (with a search for the band edges over many further k-points) on 16 vCPUs (Intel Xeon).", "Together these used 49 vCPU-hours."]}}